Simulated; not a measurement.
{"formula": "Rb2Li2HfO4", "space_group": "C2/m", "property": "relaxed structure and formation energy", "method": {"name": "r²SCAN", "program": "dft", "known_error": "On oxides and halides in our tests, it missed measured formation enthalpies by 0.07 eV per atom and volumes by 1% on average. Its competing phases and elements may have used any of our builds. Put on one zero, their energies agreed within 0.13 meV per atom in nine of ten, but about one magnetic run in fifty ended in another state."}, "notes": ["A learned potential took the relaxation's first steps, and DFT finished it. No distortion of lower symmetry was looked for, except any that an order of spins or orbitals brings, so the crystal may be unstable against one.", "The values with spin–orbit coupling rest on a further run, with no atom moved. All the others leave it out.", "The hull is built from a list of measured and predicted phases of these elements, in the same method. Most of those were relaxed by a learned potential and then loosely by DFT, which in a few left the potential's cell as it was.", "In our tests the cohesive energies of 22 transition metals missed by 0.4 eV per atom on average, and a compound carries its elements' errors in proportion.", "A label such as O1 counts that element's sites, in the structure's order.", "The formation energy is relative to bcc Rb, bcc Li, hcp Hf and O₂ molecules.", "Our list of phases has no other structure of this formula, so none was compared.", "The gap in r²SCAN is typically 20 to 30% too narrow, by our tests."], "structure": {"cell": {"a": 12.175, "b": 3.311, "c": 6.484, "beta": 109.31}, "sites": [["Rb", "4i", 0.1418, 0, 0.5657], ["Li", "4i", 0.3187, 0, 0.0172], ["Hf", "2a", 0, 0, 0], ["O", "4i", 0.1819, 0, 0.1247], ["O", "4i", 0.4834, 0, 0.1998]], "relaxed_in": "r²SCAN", "before_relaxation": {"source": "a calculated one from the Alexandria database", "space_group": "C2/m", "cell": {"a": 12.318, "b": 3.346, "c": 6.573, "beta": 109.62}, "sites": [["Rb", "4i", 0.1417, 0, 0.5669], ["Li", "4i", 0.3194, 0, 0.0168], ["Hf", "2a", 0, 0, 0], ["O", "4i", 0.1812, 0, 0.1253], ["O", "4i", 0.4845, 0, 0.1982]]}}, "values": {"formation_energy_eV_per_atom": -2.443, "energy_above_hull_meV_per_atom": 24, "cohesive_energy_eV_per_atom": 4.93, "band_gap_eV": 4.35, "gap_is_direct": false, "least_direct_gap_eV": 4.52, "density_g_per_cm3": 5.75, "volume_Å3_per_atom": 13.71, "magnetic_order": "none", "formation_energy_with_spin_orbit_eV_per_atom": -2.442, "band_gap_with_spin_orbit_eV": 4.35, "least_direct_gap_with_spin_orbit_eV": 4.52, "dimensions_of_bonding": 3, "is_polar": false, "nearest_neighbours_Å": {"Li–O": 1.89, "Hf–O": 2.09, "Rb–O": 2.92}, "neighbours": {"Rb": "7 O at 2.92 to 3.06 Å and 3 Li (1 at 3.01 and 2 at 3.07 Å) [1 more O at 3.49 Å]", "Li": "4 O (2 at 1.89, 1 at 1.96 and 1 at 2.01 Å) [LiO₄ tetrahedron, angles 98 to 126°]", "Hf": "6 O (2 at 2.09 and 4 at 2.15 Å) [HfO₆ octahedron, angles 79 to 101°]", "O1": "3 Li (2 at 1.89 and 1 at 2.01 Å), 1 Hf at 2.09 Å and 3 Rb (2 at 2.92 and 1 at 3.06 Å)", "O2": "1 Li at 1.96 Å, 2 Hf at 2.15 Å and 4 Rb (2 at 2.99 and 2 at 3.01 Å)"}, "shortest_distances_of_other_pairs_Å": {"Li–Li": 2.31, "Li–Hf": 2.79, "Rb–Rb": 3.27, "Hf–Hf": 3.31, "Rb–Hf": 3.5}, "lowest_mixture_of_other_formulas": [{"formula": "Rb2Li14Hf3O14", "space_group": "Immm", "share_of_atoms": 0.524, "formation_energy_eV_per_atom": -2.515, "structure_is_by_analogy": true}, {"formula": "Rb4HfO4", "space_group": "P2_1/c", "share_of_atoms": 0.286, "formation_energy_eV_per_atom": -2.225, "structure_is_from": "OQMD"}, {"formula": "Rb2HfO3", "space_group": "Cmcm", "share_of_atoms": 0.191, "formation_energy_eV_per_atom": -2.698, "structure_is_by_analogy": true}], "energy_above_that_mixture_meV_per_atom": 24}, "notes_on_the_results": {"notes": ["Through its 4 O, Li shares edges with 2 Li and 2 Hf, and corners with 2 Li (Li–O–Li 122°) and 1 Hf. Through its 6 O, Hf shares edges with 4 Li and 2 Hf, and corners with 2 Li. That count leaves out Rb.", "No moments survive from a start with parallel spins.", "The band gap is indirect, from the zone-boundary point k = (1, 0, −0.5) to the zone-boundary point k = (1, 0, 0). The least direct gap lies at the zone-boundary point k = (1, 0, 0). Here k is in the reciprocal axes of the conventional cell."]}, "run_times": {"relaxation_and_ground_state": ["The learned potential PET-MAD, first guess at the structure, which DFT may not use (9 atoms): 12 s on 4 vCPUs (AMD EPYC).", "r²SCAN single point, 3 runs (9 atoms): from 8 s (60 k-points) to 19 s (360 k-points) on 4 vCPUs (Intel Xeon), summing to 41 s.", "r²SCAN relaxation (9 atoms, 80 k-points, 5 steps): 22 s on 4 vCPUs (Intel Xeon).", "r²SCAN single point with band energies, 2 runs (9 atoms, 80 k-points): 11 s (bands at 21 k-points) and 18 s (bands at 140 k-points) on 4 vCPUs (Intel Xeon).", "r²SCAN+SOC single point with band energies (9 atoms, 60 k-points, bands at 10 k-points): 7 s on 16 vCPUs (Intel Xeon).", "Together these used 8.8 vCPU-minutes."]}}